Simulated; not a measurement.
{"formula": "Y6CrTe2", "space_group": "P-62m", "property": "plasma frequency and Fermi velocity", "method": {"name": "r²SCAN+rVV10", "program": "The DFT code and BoltzTraP2 26.3.1", "known_error": "In our tests on 28 metals, its plasma frequencies missed the measured ones by 13% in the median and were mostly too high, most of all in the magnets Fe and FeSn, at 1.7 and 2.6 times the measured."}, "notes": ["BoltzTraP2 interpolated the bands from 624 irreducible k-points. The sums over the Fermi surface are at 300 K, without spin–orbit coupling. The plasma frequency is Drude's, unscreened. All electrons are taken to have one mean free path λ, which isn't calculated. Correlations that make electrons heavier are left out.", "These are the figures of the magnetic order that is given, and can change much with that order.", "The remaining notes are on the crystal's structure and ground state.", "r²SCAN+rVV10 can give a metal moments that are too large, or that the real one lacks, and can choose the wrong order.", "r²SCAN puts the magnetic metals Cr, Fe and Co too low in energy beside many of their compounds, so this crystal's energy above the hull may be too high."], "structure": {"cell": {"a": 8.28, "c": 4.208}, "sites": [["Y", "3f", 0.402, 0, 0], ["Y", "3g", 0.7558, 0, 0.5], ["Cr", "1a", 0, 0, 0], ["Te", "2d", "1/3", "2/3", 0.5]], "relaxed_in": "r²SCAN+rVV10", "starting_structure": "a calculated one from the Alexandria database"}, "values": {"plasma_frequency_eV": 1.06, "rms_fermi_velocity_1e5_m_per_s": 1.44, "resistivity_times_mean_free_path_1e-16_ohm_m2": 67.3, "lowest_plasma_frequency_eV": 0.89, "highest_plasma_frequency_eV": 1.33, "resistivity_times_mean_free_path_along_best_axis_1e-16_ohm_m2": 43.9, "resistivity_times_mean_free_path_along_worst_axis_1e-16_ohm_m2": 91.8}, "ground_state": {"method": "r²SCAN+rVV10", "program": "dft", "energy_above_hull_meV_per_atom": 44, "magnetic_order": "antiferromagnetic"}, "notes_on_the_results": {"notes": ["The plasma frequency is 0.89 eV in the ab plane and 1.33 along c, with a root mean square of 1.06. On their own k-mesh, these sums have 0.57 states per eV and atom at the Fermi level.", "The resistivity times λ is 91.8 × 10⁻¹⁶ Ω m² in the ab plane and 43.9 along c, with a harmonic mean of 67.3."]}, "run_times": {"this_property": ["r²SCAN+rVV10 single point with band energies, 9 runs (18 atoms, 6×6×6 k-mesh, spin-polarised): from 63 s (bands at 28 k-points) to 3.9 min (bands at 624 k-points) on 16 vCPUs (AMD EPYC), summing to 21 min.", "BoltzTraP2, band interpolation and Boltzmann transport, 5 runs (18 atoms, 20 bands): from 3 s (96 irreducible k-points) to 14 s (624 irreducible k-points) on 4 vCPUs (AMD EPYC), summing to 32 s.", "Together these used 5.7 vCPU-hours."]}}